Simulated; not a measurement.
{"formula": "HfCr2Al4", "space_group": "I4/mmm", "property": "magnetic ground state among collinear orders", "method": {"name": "r²SCAN", "program": "dft", "known_error": "On metals of V to Ni other than oxides and halides in our tests, it told rightly whether a magnet has a net moment or is an antiferromagnet in 82 of 96, made strong magnets' net moments 14% too large on average, and gave moments to 13 of 22 that have no magnetic order. Its competing phases and elements may have used any of our builds. Put on one zero, their energies agreed within 0.13 meV per atom in nine of ten, but about one magnetic run in fifty ended in another state."}, "notes": ["The moments are spins alone, and a site's is that within a sphere whose radius is about 0.4 of its atom's shortest bond.", "The values with spin–orbit coupling rest on a further run, with no atom moved and the spins started along c. All the others leave it out.", "r²SCAN puts the magnetic metals Cr, Fe and Co too low in energy beside many of their compounds, so one that has been made can seem unstable, most of all where that element is among its competing phases.", "Plain r²SCAN's moments in the antiferromagnetic metals that we tested were about right where the measured ones are large, but 1 to 2 μB too high where those are about 2 μB or less. Plain r²SCAN also gives moments, small or large, to many metals that have no magnetic order."], "caution": "Some of these results are doubtful; see the notes after them.", "values": {"magnetic_order": "antiferromagnetic", "kind_of_order_is_decided_in_this_method": true, "net_moment_μB_per_formula_unit": 0.0, "site_moments_μB": {"Cr": [2.75, -2.75]}, "with_spin_orbit": {"sizes_of_spin_moments_μB": {"Cr": 2.75}}, "without_it_on_the_same_k_points": {"sizes_of_spin_moments_μB": {"Cr": 2.75}}, "list_of_orders": [{"order": "the ground state's order (spins opposed in all of the Cr–Cr pairs at 2.54 Å and none at 4.65 Å)", "energy_meV_per_magnetic_atom": -385}, {"order": "spins opposed in all of the Cr–Cr pairs at 2.54 Å and all at 4.65 Å", "energy_meV_per_magnetic_atom": -366}, {"order": "spins opposed in all of the Cr–Cr pairs at 2.54 Å and half at 4.65 Å", "energy_meV_per_magnetic_atom": -279}, {"order": "spins opposed in half of the Cr–Cr pairs at 2.54 Å and half at 4.65 Å", "energy_meV_per_magnetic_atom": -147}, {"order": "parallel spins (1.2 μB on Cr)", "energy_meV_per_magnetic_atom": 0}]}, "structure": {"cell": {"a": 6.573, "c": 5.075}, "sites": [["Hf", "2a", 0, 0, 0], ["Cr", "4d", 0, 0.5, 0.25], ["Al", "8h", 0.3047, 0.3047, 0]], "relaxed_in": "r²SCAN", "starting_structure": "a calculated one from the Alexandria database"}, "ground_state": {"method": "r²SCAN", "program": "dft", "energy_above_hull_meV_per_atom": 81}, "notes_on_the_results": {"notes": ["By their coarse meshes of k-points, the list's energies can be several meV off.", "Spins are opposed in all of the Cr–Cr pairs at 2.54 Å. The spins form alternating (001) layers, 2.5 Å apart.", "This is the lowest state found from 27 collinear starts. The list's distances and energies, per Cr, are from rougher runs with fewer k-points, on one structure close to the final one. With the two compared states relaxed and with the full k-points, this state lies 315 meV per Cr below parallel spins. The list leaves out further states, from −30 up."]}}